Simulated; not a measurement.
{"formula": "Na2MgSnBr6", "space_group": "R3", "property": "relaxed structure and formation energy", "method": {"name": "r²SCAN+rVV10", "program": "dft"}, "notes": ["A learned potential took the relaxation's first steps, and DFT finished it. No distortion of lower symmetry was looked for, except any that an order of spins or orbitals brings, so the crystal may be unstable against one.", "The values with spin–orbit coupling rest on a further run, with no atom moved. All the others leave it out.", "The hull is built from a list of measured and predicted phases of these elements, in the same method. Most of those were relaxed by a learned potential and then loosely by DFT, which in a few left the potential's cell as it was.", "A label such as Na1 counts that element's sites, in the structure's order.", "The formation energy is relative to bcc Na, hcp Mg, grey Sn and solid Br₂.", "Our list of phases has no other structure of this formula, so none was compared.", "The gap of a halide in r²SCAN+rVV10 is typically 25 to 35% too narrow, by our tests."], "values": {"formation_energy_eV_per_atom": -1.437, "energy_above_hull_meV_per_atom": 46, "cohesive_energy_eV_per_atom": 3.08, "band_gap_eV": 3.46, "gap_is_direct": false, "least_direct_gap_eV": 3.56, "density_g_per_cm3": 3.81, "volume_Å3_per_atom": 29.1, "magnetic_order": "none", "formation_energy_with_spin_orbit_eV_per_atom": -1.431, "band_gap_with_spin_orbit_eV": 3.37, "least_direct_gap_with_spin_orbit_eV": 3.5, "dimensions_of_bonding": 3, "is_polar": true, "nearest_neighbours_Å": {"Mg–Br": 2.65, "Na–Br": 2.87, "Sn–Br": 2.91}, "neighbours": {"Na1": "6 Br (3 at 2.87 and 3 at 2.98 Å) [NaBr₆ octahedron, angles 80 to 101°]", "Na2": "6 Br (3 at 2.88 and 3 at 3.00 Å) [NaBr₆ octahedron, angles 76 to 102°]", "Mg": "6 Br (3 at 2.65 and 3 at 2.74 Å) [MgBr₆ octahedron, angles 85 to 95°]", "Sn": "6 Br (3 at 2.91 and 3 at 3.06 Å) [SnBr₆ octahedron, angles 84 to 97°]", "Br1": "1 Mg at 2.65 Å, 2 Na at 2.88 and 2.98 Å and 1 Sn at 3.06 Å", "Br2": "1 Mg at 2.74 Å, 2 Na at 2.87 and 3.00 Å and 1 Sn at 2.91 Å"}, "shortest_distances_of_other_pairs_Å": {"Na–Sn": 3.75, "Na–Mg": 3.83}, "lowest_mixture_of_other_formulas": [{"formula": "NaBr", "space_group": "Fm-3m", "share_of_atoms": 0.4, "formation_energy_eV_per_atom": -1.8, "structure_is_from": "the Materials Project"}, {"formula": "MgBr2", "space_group": "P-3m1", "share_of_atoms": 0.3, "formation_energy_eV_per_atom": -1.71, "structure_is_from": "the Materials Project"}, {"formula": "SnBr2", "space_group": "Pnma", "share_of_atoms": 0.3, "formation_energy_eV_per_atom": -0.832, "structure_is_from": "the Materials Project"}], "energy_above_that_mixture_meV_per_atom": 46}, "structure": {"cell": {"a": 7.197, "c": 19.461}, "sites": [["Na", "3a", 0, 0, 0], ["Na", "3a", 0, 0, 0.492], ["Mg", "3a", 0, 0, 0.6886], ["Sn", "3a", 0, 0, 0.1927], ["Br", "9b", 0.0092, 0.364, 0.4265], ["Br", "9b", 0.039, 0.6713, 0.2672]], "relaxed_in": "r²SCAN+rVV10", "before_relaxation": {"source": "a calculated one from the Alexandria database", "space_group": "R3", "cell": {"a": 7.353, "c": 19.755}, "sites": [["Na", "3a", 0, 0, 0], ["Na", "3a", 0, 0, 0.4928], ["Mg", "3a", 0, 0, 0.6919], ["Sn", "3a", 0, 0, 0.1955], ["Br", "9b", 0.008, 0.3705, 0.4296], ["Br", "9b", 0.0462, 0.6789, 0.2706]]}}, "notes_on_the_results": {"notes": ["Through its 6 Br, Na1 shares a face with 1 Sn, edges with 3 Mg, and corners with 6 Na (Na–Br–Na 124 to 132°) and 3 Sn. Through its 6 Br, Na2 shares a face with 1 Mg, edges with 3 Sn, and corners with 6 Na (Na–Br–Na 124 to 132°) and 3 Mg. Through its 6 Br, Mg shares a face with 1 Na, edges with 3 Na, and corners with 3 Na and 6 Sn. Through its 6 Br, Sn shares a face with 1 Na, edges with 3 Na, and corners with 3 Na and 6 Mg.", "No moments survive from a start with parallel spins.", "The band gap is indirect, from a point near k = (0, 0.28, 1.28) to the zone-boundary point k = (0.5, 0, 0.5). The least direct gap lies at the zone-boundary point k = (0, 0, 1.5). Here k is in the reciprocal axes of the conventional cell."], "on_the_method": {"known_error": "On compounds with a large volume per atom in our tests, it missed measured formation enthalpies by 0.06 eV per atom and volumes by 1.7% on average. Its competing phases and elements may have used any of our builds. Put on one zero, their energies agreed within 0.13 meV per atom in nine of ten, but about one magnetic run in fifty ended in another state."}}, "run_times": {"relaxation_and_ground_state": ["The learned potential PET-MAD, first guess at the structure, which DFT may not use (10 atoms): 14 s on 4 vCPUs (AMD EPYC).", "r²SCAN+rVV10 single point, 3 runs (10 atoms): from 6 s (25 k-points) to 22 s (162 k-points) on 4 vCPUs (Intel Xeon), summing to 49 s.", "r²SCAN+rVV10 relaxation (10 atoms, 50 k-points, 6 steps): 14 s on 16 vCPUs (Intel Xeon).", "r²SCAN+rVV10 single point with band energies (10 atoms, 50 k-points, bands at 42 k-points): 6 s on 16 vCPUs (Intel Xeon).", "r²SCAN+rVV10 single point with band energies, 2 runs (10 atoms, 50 k-points): 17 s (bands at 15 k-points) and 21 s (bands at 25 k-points) on 4 vCPUs (Intel Xeon).", "r²SCAN+rVV10+SOC single point with band energies (10 atoms, 25 k-points, bands at 8 k-points): 12 s on 16 vCPUs (Intel Xeon).", "Together these used 15 vCPU-minutes."]}}